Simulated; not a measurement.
{"formula": "BiMnO3", "space_group": "C2/c", "property": "effective masses", "method": {"name": "r²SCAN+U without spin–orbit coupling or phonons, as the bare bands' conductivity masses, averaged over each edge's carriers at 300 K", "program": "The DFT code and BoltzTraP2 26.3.1", "known_error": "We have no test on magnets, whose masses depend strongly on the functional and the U."}, "notes": ["A carrier's mass is the harmonic mean over directions.", "The distance to the next band is the least at one k-point, among the states within 0.1 eV of the edge.", "A density-of-states mass is that of one band with both spins which would hold as many carriers.", "Spin–orbit coupling on its heavy atoms can change the masses markedly.", "The moments are held in their order, which a real crystal may have lost at 300 K. Another order, even of nearly the same energy, can halve or double a heavy mass.", "These masses can depend strongly on the U, and with the same U two codes differed by a quarter in one of our tests. Real carriers in such a crystal may hop as small polarons, which are left out.", "Coordinates of k are in the reciprocal axes of the conventional cell.", "The remaining notes are on the crystal's structure and ground state.", "The ground state's two gaps alone don't show whether spin–orbit coupling has inverted the bands.", "In our tests on oxides, the gap in r²SCAN with a U missed measured ones by 0.5 eV on average, and was about as often too wide as too narrow.", "r²SCAN+U can choose the wrong magnetic order, or give one to a crystal that really has none."], "caution": "Some of these results are doubtful; see the notes after them.", "values": {"electron_mass_mₑ": 1.2, "electron_masses_by_direction_mₑ": {"at 28° from the normal to the ab plane": 0.63, "along b": 1.2, "at 28° from a": 6.2}, "electron_density_of_states_mass_mₑ": 1.6, "effective_density_of_conduction_states_at_300_K_per_cm3": 5.2e+19, "conduction_bottom_at": "near k = (0, 0.67, 0)", "distance_to_the_next_conduction_band_of_its_spin_eV": 0.49, "distance_to_the_conduction_bottom_of_the_other_spin_eV": 1.61, "hole_mass_mₑ": 1.0, "hole_masses_by_direction_mₑ": {"at 31° from c": 0.56, "at 31° from the normal to the bc plane": 1.3, "along b": 2.5}, "hole_density_of_states_mass_mₑ": 1.3, "effective_density_of_valence_states_at_300_K_per_cm3": 3.6e+19, "valence_top_at": "near k = (0, 0.33, 0)", "distance_to_the_next_valence_band_of_its_spin_eV": 0.49, "distance_to_the_valence_top_of_the_other_spin_eV": 1.39}, "structure": {"cell": {"a": 9.582, "b": 5.634, "c": 9.891, "beta": 110.74}, "sites": [["Bi", "8f", 0.1366, 0.2163, 0.626], ["Mn", "4c", 0.25, 0.25, 0], ["Mn", "4e", 0, 0.2131, 0.25], ["O", "8f", 0.0981, 0.173, 0.0813], ["O", "8f", 0.1465, 0.4323, 0.3685], ["O", "8f", 0.147, 0.0455, 0.8358]], "relaxed_in": "r²SCAN+U (U = 1.7 eV on Mn)", "starting_structure": "a calculated one from the Materials Project"}, "ground_state": {"method": "r²SCAN+U", "program": "dft", "energy_above_hull_meV_per_atom": 23, "magnetic_order": "ferromagnetic"}, "notes_on_the_results": {"notes": ["HSE06 puts the conduction bottom near k = (0.67, 0.4, −0.67), so the electrons' masses may differ from these.", "The gap of these bands, 0.31 eV, is well under HSE06's, 1.66, but HSE06 can overstate the gaps of such compounds, so either may be the nearer.", "The real crystal may be a metal, without these band edges."]}, "run_times": {"this_property": ["r²SCAN+U single point with band energies, 6 runs (20 atoms, 192 k-points, spin-polarised): from 18 s (bands at 2 k-points) to 51 s (bands at 320 k-points) on 16 vCPUs (AMD EPYC), summing to 3.7 min.", "BoltzTraP2, band interpolation and Boltzmann transport (20 atoms, 4 bands, 588 irreducible k-points): 6 s on 4 vCPUs (AMD EPYC).", "Together these used 60 vCPU-minutes."]}}